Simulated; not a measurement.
{"formula": "NiAsSe", "space_group": "P2_1/c", "property": "orbital make-up of the electronic states", "method": {"name": "r²SCAN, with Löwdin's projections of the states", "program": "our DFT code", "known_error": "In our tests on 61 crystals, our DFT code and VASP agreed within 0.05 eV on a centre and 1 point on a share nine times in ten, but another choice of orbitals often changes a share by 10 to 60% of itself, and typically moves a centre by 0.1 eV, or by 0.3 for an early metal's d and 0.7 for a metal's p."}, "notes": ["Our DFT code projects the states on free atoms' orbitals, made orthogonal by Löwdin's method, and our own script averages over energy, so counts and shares are approximate.", "A shell's centre is the mean energy of the middle 80% of its filled states, over all its element's atoms, and its marks are the means around their 10% and 90% points. Its count includes its share of the bonds, so a formally empty shell has one too.", "Energies are from the Fermi level, and states are counted down to −12 eV, or −17 for As 4s, As 4p and Se 4p. A shell may have gaps between its marks, so its centre is a mean and needn't be a level. Weight in a distant band can pull a mark far out, and the centre too.", "Densities of states are of both spins, and are converged to about 5%, except beside narrow peaks and in dips. Those at the Fermi level are averaged over about 0.1 eV, so beside a steep edge they take in its tail.", "The rest of the states lies in shells that aren't named, such as most elements' outer s, or in no orbital, as between the atoms. Most metals' empty p shells aren't projected on, so their neighbours' counts and shares take in part of that weight.", "These states are calculated without spin–orbit coupling, which would split Se 4p."], "caution": "The crystal's structure or ground state is in some doubt; see the notes after the results.", "values": {"filled_shells": {"Ni 3d": {"electrons_per_atom": 8.7, "centre_eV": -2.65, "lower_mark_eV": -4.3, "upper_mark_eV": -1.4}, "As 4s": {"electrons_per_atom": 1.8, "centre_eV": -11.24, "lower_mark_eV": -13.9, "upper_mark_eV": -5.5}, "As 4p": {"electrons_per_atom": 3.3, "centre_eV": -4.1, "lower_mark_eV": -8.0, "upper_mark_eV": -1.5}, "Se 4p": {"electrons_per_atom": 4.4, "centre_eV": -4.35, "lower_mark_eV": -7.2, "upper_mark_eV": -1.6}}, "states_at_the_fermi_level_per_eV_per_atom": 0.53, "mean_states_per_eV_per_atom_in_ranges_from_the_fermi_level": {"−1.5 to 0 eV": 0.34, "−0.3 to 0 eV": 0.53, "0 to 0.3 eV": 0.51, "0 to 1.5 eV": 0.49}, "shares_at_the_fermi_level_percent": {"Ni 3d": 48, "Se 4p": 22, "As 4p": 19, "As 4s": 6, "the rest": 5}, "states_at_the_fermi_level_per_eV_per_atom_of_its_element": {"Ni 3d": 0.77, "As 4s": 0.094, "As 4p": 0.3, "Se 4p": 0.35}}, "structure": {"cell": {"a": 6.059, "b": 5.827, "c": 6.032, "beta": 105.04}, "sites": [["Ni", "4e", 0.2475, 0.0042, 0.2526], ["As", "4e", 0.1393, 0.1278, 0.8603], ["Se", "4e", 0.3501, 0.625, 0.1536]], "relaxed_in": "r²SCAN", "starting_structure": "a calculated one from the Alexandria database"}, "ground_state": {"method": "r²SCAN", "program": "our DFT code", "energy_above_hull_meV_per_atom": 0, "magnetic_order": "ferromagnetic", "kind_of_order_is_decided_in_this_method": false}, "notes_on_the_results": {"notes": ["Within 1.5 eV of the Fermi level the density of states, per eV and atom and averaged over about 0.1 eV, is highest (0.64) at +1.45 eV. Within 1.5 eV of the Fermi level it is lowest (0.16) at −0.95 eV.", "The remaining notes are on the crystal's structure and ground state.", "The magnetic order is undecided, since the lowest states are too close to rank with confidence. DFT often gives a metal weak moments that the real one lacks, so this one's may not be real."]}, "run_times": {"this_property": ["Our DFT code, r²SCAN single point with density of states, 3 runs (12 atoms, 11×11×11 k-mesh for the density of states, spin-polarised): from 5.6 min (9×9×9 k-mesh) to 17 min (6×6×6 k-mesh) on 16 vCPUs (Intel Xeon), summing to 35 min."]}}